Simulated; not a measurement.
{"formula": "BaGaN", "space_group": "Pmma", "property": "relaxed structure and formation energy", "method": {"name": "r²SCAN+rVV10", "program": "dft", "known_error": "On layered crystals in our tests, it missed measured formation enthalpies by 0.08 eV per atom and volumes by 1.9% on average. Its competing phases and elements may have used any of our builds. Put on one zero, their energies agreed within 0.13 meV per atom in nine of ten, but about one magnetic run in fifty ended in another state."}, "notes": ["A learned potential took the relaxation's first steps, and DFT finished it. No distortion of lower symmetry was looked for, except any that an order of spins or orbitals brings, so the crystal may be unstable against one.", "The hull is built from a list of measured and predicted phases of these elements, in the same method. Most of those were relaxed by a learned potential and then loosely by DFT, which in a few left the potential's cell as it was.", "The states at the Fermi level are averaged over about 0.1 eV.", "The formation energy is relative to bcc Ba, α-Ga and N₂ molecules."], "caution": "Some of these results are doubtful; see the notes after them.", "values": {"formation_energy_eV_per_atom": -0.702, "energy_above_hull_meV_per_atom": 38, "cohesive_energy_eV_per_atom": 4.05, "band_gap_eV": 0.0, "states_at_fermi_level_per_eV_per_atom": 0.16, "unenhanced_sommerfeld_coefficient_mJ_per_K2_per_mol_of_atoms": 0.37, "density_g_per_cm3": 5.41, "volume_Å3_per_atom": 22.63, "magnetic_order": "none", "dimensions_of_bonding": 2, "is_polar": false, "nearest_neighbours_Å": {"Ga–N": 1.92, "Ba–N": 2.83}, "neighbours": {"Ba": "4 N at 2.83 Å and 6 Ga (2 at 3.28 and 4 at 3.55 Å)", "Ga": "2 N at 1.92 Å (103° apart) and 6 Ba (2 at 3.28 and 4 at 3.55 Å)", "N": "2 Ga at 1.92 Å (180° apart) and 4 Ba at 2.83 Å [NGa₂Ba₄ octahedron, angles 83 to 97°]"}, "shortest_distances_of_other_pairs_Å": {"Ba–Ba": 3.75, "Ga–Ga": 3.75}, "lowest_mixture_of_other_formulas": [{"formula": "Ba3Ga2N4", "space_group": "Pnna", "share_of_atoms": 0.75, "formation_energy_eV_per_atom": -0.792, "structure_is_from": "the Materials Project"}, {"formula": "BaGa2", "space_group": "P6/mmm", "share_of_atoms": 0.25, "formation_energy_eV_per_atom": -0.582, "structure_is_from": "the Materials Project"}], "energy_above_that_mixture_meV_per_atom": 38}, "structure": {"cell": {"a": 5.991, "b": 3.754, "c": 6.038}, "sites": [["Ba", "2e", 0.25, 0, 0.2472], ["Ga", "2f", 0.25, 0.5, 0.8024], ["N", "2b", 0, 0.5, 0]], "relaxed_in": "r²SCAN+rVV10", "before_relaxation": {"source": "a calculated one from the Alexandria database", "space_group": "Pmma", "cell": {"a": 6.083, "b": 3.856, "c": 6.1}, "sites": [["Ba", "2e", 0.25, 0, 0.2449], ["Ga", "2f", 0.25, 0.5, 0.8021], ["N", "2b", 0, 0.5, 0]]}}, "notes_on_the_results": {"notes": ["Through its 4 N, Ba shares edges with 4 Ba, and corners with 4 Ba (Ba–N–Ba 180°). That count leaves out Ga.", "The strongest bonds, judged by their lengths, form layers, and the shortest contact between those is Ba–Ga at 3.84 Å.", "Another structure of this formula, one from Alexandria in space group C2/m, lies 30 meV per atom above the crystal.", "No moments survive from a start with parallel spins.", "It has no gap, as the valence and conduction bands overlap, by at least 0.36 eV.", "Its bands, in r²SCAN+rVV10, touch or overlap only slightly, and that functional can close a real gap."]}, "run_times": {"relaxation_and_ground_state": ["The learned potential PET-MAD, first guess at the structure, which DFT may not use (6 atoms): 12 s on 4 vCPUs (AMD EPYC).", "r²SCAN+rVV10 single point, 4 runs (6 atoms): from 6 s (224 k-points, light settings) to 16 s (224 k-points, spin-polarised, light settings) on 4 vCPUs (AMD EPYC), summing to 51 s.", "r²SCAN+rVV10 relaxation (6 atoms, 280 k-points, 6 steps): 11 s on 16 vCPUs (AMD EPYC).", "r²SCAN+rVV10 single point with band energies, 2 runs (6 atoms, 320 k-points): 9 s (bands at 271 k-points) and 17 s (bands at 872 k-points) on 16 vCPUs (AMD EPYC).", "r²SCAN+rVV10 single point with band energies, 2 runs (6 atoms, 320 k-points): 10 s (bands at 10 k-points) and 11 s (bands at 21 k-points) on 4 vCPUs (AMD EPYC).", "Together these used 15 vCPU-minutes."]}}